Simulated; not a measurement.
{"formula": "FeRuRh3", "space_group": "P2_1/m", "property": "orbital make-up of the electronic states", "method": {"name": "r²SCAN, with Löwdin's projections of the states", "program": "our DFT code", "known_error": "In our tests on 61 crystals, our DFT code and VASP agreed within 0.05 eV on a centre and 1 point on a share nine times in ten, but another choice of orbitals often changes a share by 10 to 60% of itself, and typically moves a centre by 0.1 eV, or by 0.3 for an early metal's d and 0.7 for a metal's p."}, "notes": ["Our DFT code projects the states on free atoms' orbitals, made orthogonal by Löwdin's method, and our own script averages over energy, so counts and shares are approximate.", "A shell's centre is the mean energy of the middle 80% of its filled states, over all its element's atoms, and its marks are the means around their 10% and 90% points. Its count includes its share of the bonds, so a formally empty shell has one too.", "Energies are from the Fermi level, and states are counted down to −12 eV. A shell may have gaps between its marks, so its centre is a mean and needn't be a level. Weight in a distant band can pull a mark far out, and the centre too.", "Densities of states are of both spins, and are converged to about 5%, except beside narrow peaks and in dips. Those at the Fermi level are averaged over about 0.1 eV, so beside a steep edge they take in its tail.", "The rest of the states lies in shells that aren't named, such as most elements' outer s, or in no orbital, as between the atoms. Most metals' empty p shells aren't projected on, so their neighbours' counts and shares take in part of that weight.", "The remaining notes are on the crystal's structure and ground state.", "r²SCAN puts the magnetic metals Cr, Fe and Co too low in energy beside many of their compounds, so one that has been made can seem unstable, most of all where that element is among its competing phases.", "r²SCAN can give a metal moments that are too large, or that the real one lacks, and can choose the wrong order."], "values": {"filled_shells": {"Fe 3d": {"electrons_per_atom": 6.4, "centre_eV": -3.51, "lower_mark_eV": -5.4, "upper_mark_eV": -1.0}, "Ru 4d": {"electrons_per_atom": 7.2, "centre_eV": -3.06, "lower_mark_eV": -5.5, "upper_mark_eV": -0.6}, "Rh 4d": {"electrons_per_atom": 8.2, "centre_eV": -3.03, "lower_mark_eV": -5.4, "upper_mark_eV": -0.7}}, "states_at_the_fermi_level_per_eV_per_atom": 0.92, "mean_states_per_eV_per_atom_in_ranges_from_the_fermi_level": {"−1.5 to 0 eV": 1.21, "−0.3 to 0 eV": 0.98, "0 to 0.3 eV": 0.9, "0 to 1.5 eV": 1.13}, "shares_at_the_fermi_level_percent": {"Rh 4d": 56, "Ru 4d": 22, "Fe 3d": 14, "the rest": 8}, "states_at_the_fermi_level_per_eV_per_atom_of_its_element": {"Fe 3d": 0.65, "Ru 4d": 0.99, "Rh 4d": 0.86}}, "structure": {"cell": {"a": 5.944, "b": 3.777, "c": 5.994, "beta": 90.03}, "sites": [["Fe", "2e", 0.2517, 0.25, 0.2503], ["Ru", "2e", 0.8582, 0.25, 0.0524], ["Rh", "2e", 0.048, 0.25, 0.6536], ["Rh", "2e", 0.4529, 0.25, 0.8537], ["Rh", "2e", 0.6482, 0.25, 0.4474]], "relaxed_in": "r²SCAN", "starting_structure": "a calculated one from the Alexandria database"}, "ground_state": {"method": "r²SCAN", "program": "our DFT code", "energy_above_hull_meV_per_atom": 77, "magnetic_order": "antiferromagnetic"}, "notes_on_the_results": {"notes": ["Within 1.5 eV of the Fermi level the density of states, per eV and atom and averaged over about 0.1 eV, is highest (1.39) at −0.60 eV. Within 1.5 eV of the Fermi level it is lowest (0.87) at +0.45 eV."]}, "run_times": {"this_property": ["Our DFT code, r²SCAN single point with density of states (20 atoms, 250 k-points, 1,088-point k-mesh for the density of states, spin-polarised): 4.0 min on 16 vCPUs (Intel Xeon)."]}}